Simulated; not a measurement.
{"formula": "CsCaF3", "space_group": "Pm-3m", "property": "phonon spectrum", "method": {"name": "harmonic phonons by finite displacements in r²SCAN", "program": "The DFT code for the forces and phonopy 4.13 for the interpolation, with our own scripts for the force constants and sums", "known_error": "In our tests of r²SCAN on insulators without moments, the highest optical frequency at Γ, without any longitudinal shift, was typically 1.3% from the measured one (91 crystals) and the entropy at 298 K 1.2% (62), with nine in ten within about 6 and 4%, but one soft polar mode was 30% too low."}, "notes": ["The force constants are from frozen waves at 14 distinct wavevectors, on a superlattice that is at least 25 Å across.", "The LO–TO splitting is from Born charges and ε∞ found by perturbation theory with r²SCAN.", "The optical frequencies at Γ are without the shift of the longitudinal modes.", "The sums over the modes are given whether or not the crystal survives to each temperature, and leave out anharmonicity and thermal expansion.", "An instability between the calculated wavevectors could be missed, as could a weak one to a uniform strain.", "The Debye temperature is that of a Debye spectrum with the same mean frequency, and can lie far from the usual one, which rests on the sound waves.", "The dispersion's lines are in the reciprocal axes of the conventional cell, and run from Γ up to the wave that doubles the primitive cell. A point with * is interpolated, which is least sure for the lowest branches, and can make a real mode imaginary. At ζ = 0 the longitudinal modes have their shift for that direction.", "The remaining notes are on the crystal's structure and ground state.", "The gap of a halide in r²SCAN is typically 25 to 35% too narrow, by our tests."], "values": {"has_imaginary_modes": false, "highest_frequency_cm-1": 454, "optical_frequencies_at_gamma_cm-1": [94, 94, 94, 130, 130, 130, 184, 184, 184, 369, 369, 369], "highest_longitudinal_frequency_at_gamma_cm-1": 454, "frequencies_at_zone_boundary_cm-1": {"M": [60, 67, 67, 90, 132, 139, 139, 151, 151, 229, 288, 288, 335, 369, 424], "X": [60, 60, 85, 94, 94, 142, 144, 144, 172, 174, 174, 341, 369, 369, 396], "R": [71, 71, 71, 84, 84, 84, 190, 190, 190, 279, 279, 279, 335, 335, 441]}, "dispersion_cm-1": {"(ζ, 0, 0)": {"ζ = 0": [0, 0, 0, 94, 94, 112, 130, 130, 130, 184, 184, 237, 369, 369, 454], "ζ = 1/8*": [22, 22, 42, 95, 95, 126, 132, 132, 132, 182, 182, 245, 370, 370, 450], "ζ = 1/4": [41, 41, 67, 95, 95, 136, 136, 136, 153, 179, 179, 271, 369, 369, 437], "ζ = 3/8*": [55, 55, 80, 94, 94, 141, 141, 141, 168, 176, 176, 313, 369, 369, 414], "ζ = 1/2": [60, 60, 85, 94, 94, 142, 144, 144, 172, 174, 174, 341, 369, 369, 396]}, "(ζ, ζ, 0)": {"ζ = 0": [0, 0, 0, 94, 94, 112, 130, 130, 130, 184, 184, 237, 369, 369, 454], "ζ = 1/8*": [31, 36, 54, 95, 104, 124, 128, 133, 139, 181, 194, 246, 366, 370, 450], "ζ = 1/4": [53, 56, 72, 101, 112, 128, 141, 141, 172, 174, 225, 268, 359, 369, 439], "ζ = 3/8*": [59, 64, 70, 99, 118, 136, 142, 148, 162, 211, 266, 285, 346, 369, 428], "ζ = 1/2": [60, 67, 67, 90, 132, 139, 139, 151, 151, 229, 288, 288, 335, 369, 424]}, "(ζ, ζ, ζ)": {"ζ = 0": [0, 0, 0, 94, 94, 112, 130, 130, 130, 184, 184, 237, 369, 369, 454], "ζ = 1/8": [41, 41, 61, 105, 105, 124, 125, 140, 140, 192, 192, 247, 367, 367, 450], "ζ = 1/4": [61, 61, 69, 110, 112, 112, 163, 163, 171, 220, 220, 259, 359, 359, 445], "ζ = 3/8": [68, 69, 69, 93, 97, 97, 183, 183, 196, 258, 258, 267, 345, 345, 443], "ζ = 1/2": [71, 71, 71, 84, 84, 84, 190, 190, 190, 279, 279, 279, 335, 335, 441]}}, "density_of_states": {"bin_width_cm-1": 25, "percent_of_modes": [0, 2, 18, 5, 13, 10, 9, 9, 5, 2, 3, 4, 1, 3, 10, 0, 1, 6, 0]}, "mean_frequency_cm-1": 191, "mean_frequency_by_element_cm-1": {"Cs": 67, "Ca": 245, "F": 215}, "debye_temperature_of_the_mean_frequency_K": 367, "widest_gap_cm-1": 26, "branch_groups": [{"branches": 14, "range_cm-1": [0, 370], "kinetic_energy_percent": {"F": 58, "Cs": 21, "Ca": 20}}, {"branches": 1, "range_cm-1": [396, 454], "kinetic_energy_percent": {"F": 84, "Ca": 16}}], "zero_point_energy_meV_per_atom": 35.5, "vibrational_free_energy_meV_per_atom": {"50 K": 35, "100 K": 31, "200 K": 12, "298 K": -17, "600 K": -149, "1000 K": -383}, "vibrational_entropy_J_per_K_mol_atoms": {"50 K": 4.1, "100 K": 11.7, "200 K": 24.2, "298 K": 32.9, "600 K": 49.5, "1000 K": 62.1}, "isochoric_heat_capacity_J_per_K_mol_atoms": {"50 K": 7.6, "100 K": 14.7, "200 K": 20.8, "298 K": 22.8, "600 K": 24.4, "1000 K": 24.7}, "isochoric_specific_heat_at_298_K_J_per_g_K": 0.496, "mean_on_site_force_constant_N_per_m": {"Cs": 40, "Ca": 162, "F": 66}, "rms_displacement_along_one_axis_at_298_K_Å": {"Cs": 0.12, "Ca": 0.084, "F": 0.134}, "rms_displacement_along_one_axis_at_0_K_Å": {"Cs": 0.045, "Ca": 0.046, "F": 0.073}}, "structure": {"cell": {"a": 4.517}, "sites": [["Cs", "1a", 0, 0, 0], ["Ca", "1b", 0.5, 0.5, 0.5], ["F", "3c", 0, 0.5, 0.5]], "relaxed_in": "r²SCAN", "starting_structure": "a calculated one from the Materials Project"}, "ground_state": {"method": "r²SCAN", "program": "dft", "energy_above_hull_meV_per_atom": 0, "magnetic_order": "none"}, "notes_on_the_results": {"notes": ["The zone's boundary is listed only where a wave doubles the cell. The softest mode there has 100% of its kinetic energy on Cs. Cs moves furthest."]}, "run_times": {"this_property": ["r²SCAN single point, 25 runs: from 6 s (5 atoms, 128 k-points) to 31 s (20 atoms, 32 k-points) on 4 vCPUs (AMD EPYC), summing to 8.2 min.", "r²SCAN single point, 14 runs (40 atoms, 16 k-points): 16 to 22 s each on 16 vCPUs (AMD EPYC), summing to 4.3 min.", "r²SCAN DFPT permittivity and Born charges with their ground state (5 atoms, 5×5×5 k-mesh, further k-points of its own for the field's response): 6 s on 4 vCPUs (AMD EPYC).", "phonopy, phonon spectrum and thermal properties from given force constants (5 atoms): 1 s on 4 vCPUs (Intel Xeon).", "phonopy, phonon density of states from given force constants (5 atoms): 3 s on 4 vCPUs (Intel Xeon).", "phonopy, phonon dispersion from given force constants (5 atoms): 1 s on 4 vCPUs (Intel Xeon).", "Together these used 1.7 vCPU-hours."]}}